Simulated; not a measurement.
{"material": "Pbcn W₂C(111) on Im-3m W(110)", "family": "joints between two conductors", "design": {"substrate": "W", "film": "W2C", "fit": 1}, "method": "One abrupt interface between two stoichiometric slabs in vacuum, at 0 K, with the film strained to the substrate. Each crystal was relaxed beforehand in r²SCAN+rVV10 in VASP. The learned potential PET-MAD ranked its faces and endings, and with D3 chose the arrangement, and but for a ferromagnet set the film's thinning and inner displacements and each slab's far face, which DFT holds as they are. r²SCAN+rVV10 in our DFT code (PAW, 480 eV, dipole correction) relaxed up to 6 Å on each side of the interface, and the same atoms of each slab alone, for up to three pairs of endings. The values are those of the pair with the highest work of separation less what its two cuts cost in the potential.", "check_against_measurements": {"summary": "The works were compared with published values for 30 pairs. The 6 pairs of solid elements, whose values rest on estimated surface energies, were 0.27 J/m² off (root mean square), but the 24 of a metal on a carbide, nitride or boride, mostly measured as liquid drops and then raised by 28% (the median by which the solid metals' calculated surface energies exceed their liquids' measured surface tensions), were 1.3 J/m² too high on average, and their differences hardly beat predicting none (1.15 against 1.26 J/m²). The work functions of 41 faces, nearly all of elements, were 0.31 eV off, and 0.11 eV too low on average. Works between other compounds, and the distance, are unchecked. About a fifth of the library was added after this comparison: most of its magnets, ordered alloys and semimetals, every crystal of over 24 atoms, and those with Pr, Nd or a noble gas.", "properties": {"work of separation": {"bar": "missed, with an error in a change of 1.18 J/m², against a bar of 0.45 and 1.44 for predicting no change", "least_change_taken_as_resolved": "1.45 J/m²"}, "contact potential": {"bar": "missed, with an error in a change of 0.41 eV, against a bar of 0.30 and 0.82 for predicting no change", "least_change_taken_as_resolved": "0.45 eV"}}}, "warnings": ["Nothing tests whether the two crystals would react, or whether this interface could be grown. Other faces, endings or oxygen contents can give very different values."], "caution": "Some of these results are doubtful; see the notes after them.", "substrate": {"formula": "W", "space_group": "Im-3m", "lattice_lengths_A": [3.159, 3.159, 3.159], "face": "(110)", "cells_in_the_ending": 1, "outer_planes_before_relaxing": "W, W at 2.2 Å", "bare_work_function_eV": 4.99}, "film": {"formula": "W2C", "space_group": "Pbcn", "lattice_lengths_A": [4.705, 6.063, 5.194], "face": "(111)", "cells_in_the_ending": 1, "outer_planes_before_relaxing": "W₂, W₂ at 0.9 Å, WC₂ at 1.3 Å, WC₂ at 1.9 Å", "bare_work_function_eV": 4.4}, "fit": "1 cell of W₂C(111) on 7 of W(110), with [10-1] along [3-3-1], in 49.4 Å² and 90 atoms; the film is strained by +3.0% and −2.2% in the plane and −0.4% along its normal", "values": {"work_of_separation_J_per_m2": 5.21, "shortest_distance_across_A": 2.21, "contact_potential_eV": -0.59}, "standard_errors": {}, "definitions": {"work_of_separation_J_per_m2": "The energy to part the interface into two relaxed slabs, with the film still strained.", "shortest_distance_across_A": "The shortest distance between an atom of the substrate and one of the film.", "contact_potential_eV": "The film's work function less the substrate's, on the bare faces that join."}, "search": ["the learned potential PET-MAD, with D3's dispersion, relaxed 30 placings of 3 pairs of endings, and has a work of separation of 5.53 J/m² for this one", "W₂C ends, before relaxing and in one cell of its face, in W₂, W₂ at 0.9 Å, WC₂ at 1.3 Å, WC₂ at 1.9 Å"], "other_endings": ["in the same DFT with W₂C ending in W₂, WC₂ at 0.5 Å, WC₂ at 1.2 Å, W₂ at 1.6 Å, which ranks 0.48 J/m² behind: contact potential −0.65 eV and work of separation 4.73 J/m²", "in the same DFT with W₂C ending in W, W₂ at 0.7 Å, WC₂ at 1.1 Å, WC₂ at 1.7 Å, which ranks 0.55 J/m² behind: contact potential −0.70 eV and work of separation 4.68 J/m²"], "bonding": "shortest distance across 2.21 Å (C–W, the film's atom first); contacts within 1.17 times their covalent radii and 0.7 Å of both atoms' shortest: C–W 4.0 per nm² at 2.21–2.29 Å, W–W 28.3 per nm² at 2.52–3.24 Å", "structure": {"cell_A": [[-6.383, 2.579, 0.0], [0.0, -7.738, 0.0], [0.0, 0.0, 38.4]], "symbols": "W W W W W W W W W W W W W W W W W W W W W W W W W W W W W W W W W W W W W W W W W W W W C C W W C C W W W W W W C C W W C C W W W W W W C C W W C C W W W W W W C C W W C C W W W W", "substrate_atoms": 42, "positions_from_the_learned_potential_A": [[-2.73, -3.87, 7.27], [-3.65, -5.16, 9.42], [-2.74, -3.87, 11.65], [-3.64, -5.16, 13.9], [-2.74, -3.9, 16.16], [-3.64, -5.16, 18.76], [-3.65, -1.29, 7.27], [-4.56, -2.58, 9.42], [-3.65, -1.29, 11.65], [-4.55, -2.58, 13.89], [-3.62, -1.27, 16.14], [-4.55, -2.65, 18.27], [-4.56, 1.29, 7.27], [-5.47, 0.0, 9.42], [-4.56, 1.29, 11.65], [-5.47, -0.0, 13.87], [-4.53, 1.32, 16.09], [-5.38, 0.06, 18.14], [-6.38, -1.29, 7.27], [-0.91, -5.16, 9.42], [-6.38, -1.29, 11.65], [-0.92, -5.16, 13.89], [-0.0, -3.89, 16.08], [-0.9, -5.19, 18.43], [-0.91, -1.29, 7.27], [-1.82, -2.58, 9.42], [-0.91, -1.29, 11.65], [-1.83, -2.58, 13.88], [-0.93, -1.29, 16.06], [-1.8, -2.62, 18.24], [-1.82, -6.45, 7.27], [-2.73, 0.0, 9.42], [-1.82, -6.45, 11.65], [-2.74, 0.0, 13.9], [-1.86, -6.46, 16.2], [-2.88, -0.08, 19.14], [-5.47, -3.87, 7.27], [-6.38, -5.16, 9.42], [-5.47, -3.87, 11.65], [-0.01, -7.73, 13.88], [-5.48, -3.86, 16.09], [-6.37, -5.11, 18.22], [-0.52, -0.94, 31.06], [-1.81, -6.01, 30.86], [-6.37, -0.31, 30.98], [-6.24, -4.07, 31.13], [-4.36, -4.69, 30.47], [-5.67, -2.12, 30.34], [-3.66, 1.06, 30.32], [-3.68, -2.69, 30.33], [-1.78, -3.47, 29.99], [-2.91, -0.81, 29.76], [-5.36, 0.54, 29.24], [-0.31, -7.17, 28.91], [-2.83, -5.84, 28.37], [-4.04, -3.23, 28.14], [-2.11, -0.02, 27.95], [-2.07, -3.85, 27.95], [-0.1, -4.48, 27.73], [-1.4, -1.88, 27.39], [-5.82, -3.8, 27.14], [-5.82, 0.06, 27.19], [-3.86, -0.59, 26.94], [-5.1, 2.0, 26.69], [-1.23, -6.94, 26.17], [-2.43, -4.38, 25.92], [-4.96, -3.03, 25.38], [-6.18, -0.41, 25.15], [-4.21, -4.92, 24.9], [-4.22, -1.06, 24.92], [-2.24, -1.68, 24.73], [-3.55, 0.91, 24.37], [-1.6, -3.61, 24.17], [-1.58, 0.28, 24.16], [-6.0, 2.2, 23.96], [-0.85, -5.5, 23.71], [-3.35, -4.13, 23.1], [-4.57, -1.6, 22.92], [-0.72, -2.82, 22.45], [-1.95, -0.14, 22.12], [-6.34, -2.26, 21.97], [-6.32, 1.83, 21.99], [-4.38, 1.15, 21.62], [-5.67, -4.09, 20.85], [-3.69, -0.75, 21.09], [-3.71, -4.69, 20.95], [-1.76, -5.33, 21.02], [-3.03, -2.68, 20.67], [-5.57, -1.26, 20.33], [-0.52, -1.44, 20.16]], "relaxed_positions_A": [[-2.73, -3.87, 7.27], [-3.65, -5.16, 9.42], [-2.74, -3.87, 11.65], [-3.64, -5.16, 13.89], [-2.73, -3.91, 16.15], [-3.66, -5.15, 18.71], [-3.65, -1.29, 7.27], [-4.56, -2.58, 9.42], [-3.65, -1.29, 11.65], [-4.55, -2.58, 13.89], [-3.61, -1.29, 16.13], [-4.54, -2.64, 18.27], [-4.56, 1.29, 7.27], [-5.47, 0.0, 9.42], [-4.56, 1.29, 11.65], [-5.47, -0.0, 13.89], [-4.51, 1.32, 16.1], [-5.39, 0.06, 18.14], [-6.38, -1.29, 7.27], [-0.91, -5.16, 9.42], [-6.38, -1.29, 11.65], [-0.92, -5.17, 13.89], [0.01, -3.89, 16.09], [-0.88, -5.19, 18.43], [-0.91, -1.29, 7.27], [-1.82, -2.58, 9.42], [-0.91, -1.29, 11.65], [-1.82, -2.59, 13.89], [-0.93, -1.28, 16.09], [-1.8, -2.64, 18.26], [-1.82, -6.45, 7.27], [-2.73, 0.0, 9.42], [-1.82, -6.45, 11.65], [-2.73, -0.0, 13.89], [-1.84, -6.46, 16.2], [-2.89, -0.09, 19.12], [-5.47, -3.87, 7.27], [-6.38, -5.16, 9.42], [-5.47, -3.87, 11.65], [-0.0, -7.74, 13.88], [-5.46, -3.87, 16.1], [-6.36, -5.11, 18.24], [-0.55, -0.91, 31.09], [-1.83, -5.98, 30.89], [-6.4, -0.28, 31.01], [-6.27, -4.04, 31.16], [-4.39, -4.66, 30.5], [-5.69, -2.09, 30.37], [-3.69, 1.09, 30.35], [-3.7, -2.67, 30.36], [-1.81, -3.44, 30.02], [-2.93, -0.78, 29.79], [-5.39, 0.57, 29.27], [-0.33, -7.14, 28.94], [-2.85, -5.81, 28.4], [-4.07, -3.2, 28.17], [-2.13, 0.01, 27.98], [-2.1, -3.82, 27.98], [-0.13, -4.45, 27.76], [-1.43, -1.86, 27.42], [-5.85, -3.77, 27.17], [-5.85, 0.09, 27.22], [-3.89, -0.56, 26.97], [-5.12, 2.03, 26.72], [-1.25, -6.91, 26.2], [-2.46, -4.35, 25.95], [-4.99, -3.01, 25.41], [-6.2, -0.38, 25.18], [-4.23, -4.9, 24.94], [-4.24, -1.03, 24.95], [-2.26, -1.66, 24.75], [-3.57, 0.91, 24.38], [-1.63, -3.61, 24.2], [-1.59, 0.29, 24.18], [-6.01, 2.2, 23.97], [-0.83, -5.49, 23.72], [-3.39, -4.1, 23.13], [-4.59, -1.53, 22.95], [-0.79, -2.8, 22.48], [-1.99, -0.13, 22.17], [-6.35, -2.22, 21.97], [-6.35, 1.84, 22.0], [-4.38, 1.2, 21.66], [-5.73, -4.08, 20.87], [-3.72, -0.69, 21.08], [-3.75, -4.66, 20.95], [-1.8, -5.32, 21.02], [-3.09, -2.65, 20.7], [-5.62, -1.2, 20.34], [-0.57, -1.44, 20.18]], "largest_force_eV_per_A": 0.029}, "notes_on_the_results": {"known_limit": "Where a line on other endings gives only their values, their warnings weren't printed. Such an ending may have a field, charge in its bands, next to no gap or rearranged atoms, as about half of those in a test of junctions did. "}, "run_times": ["structure search with the learned potential PET-MAD and D3 (90 atoms): 149 s on 16 vCPUs (AMD EPYC).", "r²SCAN+rVV10 relaxation of a slab in our DFT code, 7 runs (42 to 90 atoms): 43 to 176 s each on 16 vCPUs (AMD EPYC, Intel Xeon).", "r²SCAN+rVV10 single point of a slab in our DFT code, 7 runs (42 to 90 atoms): 41 to 255 s each on 16 vCPUs (AMD EPYC, Intel Xeon)."]}